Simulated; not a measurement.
{"formula": "Y2MgNi3Ge4", "space_group": "P-4m2", "property": "optical response and colour of a metal", "method": {"name": "r²SCAN", "program": "dft", "known_error": "In our tests on 21 metals, its reflectance near 633 nm missed the measured one by 4 percentage points in the median, but by 19 to 28 in copper, TiN and AuAl₂, and in an earlier test by 38 in VN."}, "notes": ["The spectrum is that of independent particles, without local fields or spin–orbit coupling. The free electrons' damping isn't calculated, but taken as 0.1 eV. The transitions between bands are smeared by 0.1 eV, and their lifetimes, which would smooth peaks and dips, are left out.", "A reflectance is a flat surface's at normal incidence, and the colour is that of its mirror reflection in daylight. They and ε are means over polarisations. The film is free-standing and has that mean ε, and the sunlight is AM1.5G. The sphere is far smaller than the wavelength, and a value for a range is a mean over photon energy.", "The lowest plasmon is taken as the first energy at which ε₁ rises through zero with an ε₂ under 2, or under 5 if that zero is sharp. The strongest peak of energy loss can lie far higher. Over 8 eV ε₁ often grazes zero, so the plasmon can be many eV wide, and another zero could have counted. Its energy hasn't been tested against measurement."], "values": {"unscreened_plasma_energy_of_free_electrons_eV": 4.5, "least_unscreened_plasma_energy_over_polarisations_eV": 3.01, "polarisation_of_plasmon_and_onset": "across c", "lowest_plasmon_eV": 16.04, "interband_onset_eV": null, "reflectance_percent": {"450 nm": 44, "550 nm": 45, "633 nm": 47, "650 nm": 48}, "permittivity_at_633_nm": {"ε1": 0.46, "ε2": 14}, "interband_ε2": {"0.5 eV": 68, "0.75 eV": 26, "1 eV": 22, "1.25 eV": 16, "1.5 eV": 15, "2 eV": 13, "3 eV": 11, "5 eV": 11}, "colour_CIELAB": {"L*": 73, "a*": 0, "b*": 1, "C*": 1}, "sunlight_absorbed_by_an_opaque_piece_percent": 45, "daylight_through_a_10_nm_film_percent": 32, "width_of_hyperbolic_range_eV": 0.0, "absorption_of_a_small_sphere_in_water_um2_per_um3": {"400 to 700 nm": 17, "700 to 1350 nm": 7.8}, "mean_interband_ε2_from_800_to_2500_nm": 25}, "structure": {"cell": {"a": 4.062, "c": 10.179}, "sites": [["Y", "2g", 0, 0.5, 0.2646], ["Mg", "1a", 0, 0, 0], ["Ni", "1b", 0.5, 0.5, 0], ["Ni", "2g", 0, 0.5, 0.6177], ["Ge", "1c", 0.5, 0.5, 0.5], ["Ge", "1d", 0, 0, 0.5], ["Ge", "2g", 0, 0.5, 0.8461]], "relaxed_in": "r²SCAN", "starting_structure": "a calculated one from the Alexandria database"}, "ground_state": {"method": "r²SCAN", "program": "dft", "energy_above_hull_meV_per_atom": 33, "magnetic_order": "none"}, "notes_on_the_results": {"notes": ["The free electrons' plasma energy is 4.50 eV (5.1 across c and 3.0 along c). The plasmon is given for light polarised across c, where the crystal conducts best. That polarisation's ε₁ first rises through zero at 1.51 eV, but with an ε₂ of 15 that is too damped to count as a plasmon. The lowest zero that is sharp, or has little loss, is the plasmon at 16.04 eV.", "For light polarised across c, the ε₂ of the transitions between bands is already over 1 at 0.3 eV, the lowest energy that is looked at, so no onset is given. A clear window, in which it stays under 1 just above the plasmon, is looked for only where the plasmon lies under 5 eV.", "At 633 nm, depending on the polarisation, it reflects 46% across c and 48% along c, a contrast of 2 points.", "The absorption of a small sphere of it in water has no strong, clear peak between 0.5 and 5 eV, but rises to 48 μm² per μm³ by 5 eV. The sphere's plasmon needs ε₁ near −3.5 and a small ε₂.", "From 3.71 eV to 4.05 eV, ε₁ is negative for one polarisation and positive for another, and that is the widest of several such stretches. But to count as hyperbolic it has to be larger in size than ε₂ in both, and no such range is 0.05 eV wide. Within that stretch it comes nearest at 3.96 eV, where ε is 0.71 + 10i across c and −0.64 + 9.6i along c."]}, "run_times": {"this_property": ["r²SCAN single point with independent-particle optics (10 atoms, 384 k-points, 192-point k-mesh for the optics, 149 bands, k·p interpolation between the k-points): 1.8 min on 4 vCPUs (AMD EPYC)."]}}